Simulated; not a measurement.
{"formula": "Li2In2GeSe6", "space_group": "Cc", "property": "relaxed structure and ground state", "method": {"name": "BEEF-vdW", "program": "VASP 6.6.1", "in_general": "The crystal is relaxed with density functional theory in VASP, a plane-wave PAW code, using BEEF-vdW, a nonlocal van der Waals functional that was trained on molecules, solids and surfaces, with spin. DFT starts from a learned potential's guess (PET-MAD or PET-OMat) where that lies near the starting structure, and from the starting structure too where the guess goes far. A few collinear magnetic orders are tried wherever a moment survives, and the relaxation keeps the starting symmetry unless such an order lowers it. All this is at 0 K, for perfectly ordered crystals, without zero-point energy, spin–orbit coupling or a Hubbard U. VASP gives the energies, forces and stresses, and our own optimiser moves the atoms and the cell, with the stress corrected for the finite cutoff."}, "structure": {"cell": {"a": 13.061, "b": 7.611, "c": 12.988, "beta": 109.88}, "sites": [["Li", "4a", 0, 0.1045, 0], ["Li", "4a", 0.2077, 0.2904, 0.6652], ["In", "4a", 0.018, 0.4071, 0.3111], ["In", "4a", 0.3441, 0.0701, 0.0073], ["Ge", "4a", 0.2711, 0.2321, 0.25], ["Se", "4a", 0.0153, 0.2521, 0.4942], ["Se", "4a", 0.1957, 0.2587, 0.0569], ["Se", "4a", 0.2011, 0.9752, 0.3045], ["Se", "4a", 0.222, 0.4868, 0.329], ["Se", "4a", 0.3933, 0.2295, 0.6205], ["Se", "4a", 0.4638, 0.2485, 0.306]], "relaxed_in": "BEEF-vdW", "starting_structure": "a measured one from the Crystallography Open Database", "before_relaxation": {"space_group": "Cc", "cell": {"a": 12.723, "b": 7.453, "c": 12.67, "beta": 109.83}, "sites": [["Li", "4a", 0, 0.099, 0], ["Li", "4a", 0.2073, 0.306, 0.6514], ["In", "4a", 0.0189, 0.4084, 0.3067], ["In", "4a", 0.3421, 0.0711, 0.0029], ["Ge", "4a", 0.2721, 0.2323, 0.2472], ["Se", "4a", 0.0131, 0.2558, 0.4877], ["Se", "4a", 0.1963, 0.264, 0.0536], ["Se", "4a", 0.1995, 0.9772, 0.3009], ["Se", "4a", 0.2247, 0.4853, 0.3295], ["Se", "4a", 0.3947, 0.2253, 0.6164], ["Se", "4a", 0.4654, 0.248, 0.299]]}}, "values": {"volume_Å3_per_atom": 27.59, "density_g_per_cm3": 4.32, "formation_energy_eV_per_atom": -0.702, "band_gap_eV": 1.23, "least_direct_gap_eV": 1.23, "magnetic_order": "none"}, "measured": ["Measured at an unlisted temperature: a = 12.723 Å, b = 7.453 Å, c = 12.670 Å and β = 109.83° (Yin et al., Inorganic Chemistry, 2012; COD 4329226). The relaxed volume is 7.4% larger. In the measured cell, the relaxed fractional coordinates put every atom within 0.17 Å of its measured place."], "notes_on_the_results": {"notes": ["Relaxed Li₂In₂GeSe₆: space group Cc, 22 atoms in the primitive cell, 27.59 Å³ per atom, 4.32 g/cm³", "Neighbours: Li1 and Li2 have 4 Se at 2.65 to 2.75 Å [LiSe₄, with angles of 86 to 122°]. In1 and In2 have 4 Se at 2.66 to 2.69 Å [InSe₄, with angles of 89 to 118°]. Ge has 4 Se (3 at 2.37 and 1 at 2.38 Å) [GeSe₄ tetrahedron, angles 104 to 115°]. Se1 and Se5 have 2 In at 2.66 to 2.67 Å and 2 Li at 2.72 to 2.75 Å. Se2, Se3, Se4 and Se6 have 1 Ge at 2.37 to 2.38 Å, 1 In at 2.66 to 2.69 Å and 1 Li at 2.65 to 2.73 Å. The shortest In–Ge distance is 3.80 Å, Li–Ge 3.80 Å and In–In 3.95 Å.", "DFT ends in this structure both from the starting structure and from a learned potential's guess.", "Formation energy: −0.702 eV per atom, from bcc Li (space group Im-3m), tetragonal In (space group I4/mmm), Ge (space group Fd-3m) and trigonal Se (space group P3_121).", "Magnetism: no moments survive from a start with parallel spins.", "Band gap (BEEF-vdW): 1.23 eV, direct, at Γ."]}, "run_times": {"this_calculation": ["The learned potential PET-MAD, first guess at the structure, which DFT may not use (22 atoms): 12 s on 4 vCPUs (AMD EPYC).", "VASP, BEEF-vdW single point, 3 runs (22 atoms): from 2.6 min (32 k-points) to 4.3 min (15 k-points, spin-polarised, light settings) on 32 vCPUs (AMD EPYC), summing to 11 min.", "The learned potential PET-OMat, finite-difference Hessian to precondition DFT's relaxation, 2 runs (22 atoms): 14 to 16 s each on 4 vCPUs (AMD EPYC).", "VASP, BEEF-vdW relaxation, 2 runs (22 atoms): 6.6 min (9 k-points, 6 steps) and 8.8 min (15 k-points, 4 steps) on 32 vCPUs (AMD EPYC).", "VASP, BEEF-vdW single point with band energies (22 atoms, 18 k-points, bands at 55 k-points): 9.2 min on 32 vCPUs (AMD EPYC).", "Together these used 19 vCPU-hours."]}}